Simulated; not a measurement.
{"formula": "SrLaScO4", "space_group": "I4mm", "property": "electric field gradients and quadrupole couplings", "method": {"name": "r²SCAN", "program": "dft", "known_error": "In our tests on 74 crystals, 83 quadrupole couplings of various elements lay typically 10% from the measured ones, and within 25% four times in five, though small ones can be far off."}, "notes": ["The gradients are for atoms at rest. Vzz is the tensor's principal value of largest size. A coupling is the size of eQVzz/h, for the isotope's tabulated quadrupole moment Q (Stone, IAEA, INDC(NDS)-0833, 2021). A site's number counts its element's sites in the structure's order.", "The remaining notes are on the crystal's structure and ground state.", "The gap in r²SCAN is typically 20 to 30% too narrow, by our tests."], "structure": {"cell": {"a": 4.031, "c": 12.572}, "sites": [["Sr", "2a", 0, 0, 0], ["La", "2a", 0, 0, 0.2851], ["Sc", "2a", 0, 0, 0.6395], ["O", "2a", 0, 0, 0.4684], ["O", "2a", 0, 0, 0.8126], ["O", "4b", 0, 0.5, 0.1506]], "relaxed_in": "r²SCAN", "starting_structure": "a calculated one from the Materials Project"}, "values": {"sites": {"Sr": {"Vzz_1e21_V_per_m2": -8.4, "asymmetry": 0.0, "isotope": "87Sr", "quadrupole_coupling_size_MHz": 62.0, "highest_NQR_line_MHz": 10.3}, "La": {"Vzz_1e21_V_per_m2": -16.4, "asymmetry": 0.0, "isotope": "139La", "quadrupole_coupling_size_MHz": 81.6, "highest_NQR_line_MHz": 17.5}, "Sc": {"Vzz_1e21_V_per_m2": 4.45, "asymmetry": 0.0, "Vzz_axis": "along c (towards a neighbouring O)", "isotope": "45Sc", "quadrupole_coupling_size_MHz": 23.7, "highest_NQR_line_MHz": 5.08}, "O1": {"Vzz_1e21_V_per_m2": -2.48, "asymmetry": 0.0, "isotope": "17O", "quadrupole_coupling_size_MHz": 1.54, "highest_NQR_line_MHz": 0.461}, "O2": {"Vzz_1e21_V_per_m2": -3.61, "asymmetry": 0.0, "isotope": "17O", "quadrupole_coupling_size_MHz": 2.24, "highest_NQR_line_MHz": 0.671}, "O3": {"Vzz_1e21_V_per_m2": -3.07, "asymmetry": 0.04, "isotope": "17O", "quadrupole_coupling_size_MHz": 1.9, "highest_NQR_line_MHz": 0.57}}}, "ground_state": {"method": "r²SCAN", "program": "dft", "energy_above_hull_meV_per_atom": 42, "magnetic_order": "none"}, "notes_on_the_results": {"notes": ["The remaining notes are on the crystal's structure and ground state.", "Another structure of this formula, one from the Materials Project in space group Cmc2_1, lies 9 meV per atom below the crystal."]}, "run_times": {"this_property": ["r²SCAN single point with electric field gradients (7 atoms, 400 k-points): 8 s on 4 vCPUs (AMD EPYC)."]}}